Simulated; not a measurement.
{"formula": "Ta5NbMo6", "space_group": "Immm", "property": "plasma frequency and Fermi velocity", "method": {"name": "r²SCAN", "program": "The DFT code and BoltzTraP2 26.3.1", "known_error": "In our tests on 28 metals, its plasma frequencies missed the measured ones by 13% in the median and were mostly too high, most of all in the magnets Fe and FeSn, at 1.7 and 2.6 times the measured."}, "notes": ["BoltzTraP2 interpolated the bands from 9786 irreducible k-points. The sums over the Fermi surface are at 300 K, without spin–orbit coupling. The plasma frequency is Drude's, unscreened. All electrons are taken to have one mean free path λ, which isn't calculated. Correlations that make electrons heavier are left out."], "structure": {"cell": {"a": 4.548, "b": 6.432, "c": 13.644}, "sites": [["Ta", "2a", 0, 0, 0], ["Ta", "4i", 0, 0, 0.3325], ["Ta", "4j", 0.5, 0, 0.1665], ["Nb", "2d", 0.5, 0, 0.5], ["Mo", "4h", 0, 0.2496, 0.5], ["Mo", "8l", 0, 0.2502, 0.1665]], "relaxed_in": "r²SCAN", "starting_structure": "a calculated one from the Alexandria database"}, "values": {"plasma_frequency_eV": 7.6, "rms_fermi_velocity_1e5_m_per_s": 8.19, "resistivity_times_mean_free_path_1e-16_ohm_m2": 7.34, "lowest_plasma_frequency_eV": 7.15, "highest_plasma_frequency_eV": 7.95, "resistivity_times_mean_free_path_along_best_axis_1e-16_ohm_m2": 6.71, "resistivity_times_mean_free_path_along_worst_axis_1e-16_ohm_m2": 8.22}, "ground_state": {"method": "r²SCAN", "program": "dft", "energy_above_hull_meV_per_atom": 0, "magnetic_order": "none"}, "notes_on_the_results": {"notes": ["The plasma frequency is 7.95 eV along b, 7.68 along c and 7.15 along a, with a root mean square of 7.60. On their own k-mesh, these sums have 0.55 states per eV and atom at the Fermi level.", "The resistivity times λ is 6.71 × 10⁻¹⁶ Ω m² along b, 7.24 along c and 8.22 along a, with a harmonic mean of 7.34."]}, "run_times": {"this_property": ["r²SCAN single point with band energies, 22 runs (12 atoms, 240 k-points): from 11 s (bands at 77 k-points) to 49 s (bands at 1,102 k-points) on 16 vCPUs, summing to 11 min.", "BoltzTraP2, band interpolation and Boltzmann transport, 4 runs (12 atoms): from 11 s (13 bands, 77 irreducible k-points) to 21 s (14 bands, 1,178 irreducible k-points) on 4 vCPUs (Intel Xeon), summing to 59 s.", "BoltzTraP2, band interpolation and Boltzmann transport, 2 runs (12 atoms, 14 bands): 2.6 min (3,306 irreducible k-points) and 7.1 min (9,786 irreducible k-points) on 32 vCPUs (AMD EPYC).", "Together these used 8.2 vCPU-hours."]}}